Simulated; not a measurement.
{"formula": "Pt2AgZn3", "space_group": "P4/mmm", "property": "Bader charges", "method": {"name": "r²SCAN, with Bader's analysis of the density", "program": "our DFT code", "known_error": "In our tests on over 100 crystals, our DFT code's and VASP's mean charges of an element differed by 0.01 e in the median, and by about 0.3 e at most, in perchlorates, where our DFT code's match a calculation with all the electrons."}, "notes": ["Sites are numbered by element in the order of the structure's list, and are given only where an element's atoms differ by 0.05 e or more.", "A Bader charge is not an oxidation state: in a salt it's usually smaller, and in an alloy it also counts how the atoms share the space.", "Our own script averages the atoms' charges, and gives any maximum of the density on a bond between two like atoms of a non-metal or metalloid to those atoms.", "Electrons between the atoms, as in an electride, count as an atom's unless the density has a maximum there.", "The values leave out spin–orbit coupling."], "structure": {"cell": {"a": 2.857, "c": 10.779}, "sites": [["Pt", "2g", 0, 0, 0.338], ["Ag", "1a", 0, 0, 0], ["Zn", "1d", 0.5, 0.5, 0.5], ["Zn", "2h", 0.5, 0.5, 0.1807]], "relaxed_in": "r²SCAN", "starting_structure": "a calculated one from the Alexandria database"}, "values": {"mean_charges_e": {"Pt": -0.71, "Ag": -0.22, "Zn": 0.55}, "charges_of_unlike_sites_e": {"Zn1": 0.66, "Zn2": 0.49}, "mean_basin_volumes_Å3": {"Pt": 18.4, "Ag": 17.7, "Zn": 11.2}}, "ground_state": {"method": "r²SCAN", "program": "our DFT code", "energy_above_hull_meV_per_atom": 36, "magnetic_order": "none"}, "run_times": {"this_property": ["Our DFT code, r²SCAN single point with Bader charges (6 atoms, 972 k-points): 23 s on 4 vCPUs (AMD EPYC)."]}}